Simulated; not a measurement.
{"formula": "Ba12SrCa3Ru8O36", "space_group": "P-3m1", "property": "electric field gradients and quadrupole couplings", "method": {"name": "r²SCAN", "program": "dft", "known_error": "In our tests on 74 crystals, none a known magnet or with a U, 83 quadrupole couplings lay typically 10% from the measured ones, but small ones can be far off, and in four salts with nearly degenerate d orbitals Fe's Mössbauer splittings were mostly 1.6 to 3 times too large."}, "notes": ["The gradients are for atoms at rest. Vzz is the tensor's principal value of largest size. A coupling is the size of eQVzz/h, for the isotope's tabulated quadrupole moment Q (Stone, IAEA, INDC(NDS)-0833, 2021). A site's number counts its element's sites in the structure's order.", "The gradients are those of the magnetic state, whose order, uneven filling of the orbitals or slight distortion can give a site a gradient or an asymmetry that the structure's symmetry forbids. Where it makes a site's atoms differ, the largest is given. An NQR line leaves out the hyperfine field of that order, which would split it.", "The remaining notes are on the crystal's structure and ground state.", "r²SCAN can choose the wrong magnetic order, or give one to a crystal that really has none."], "caution": "The crystal's structure or ground state is in some doubt; see the notes after the results.", "structure": {"cell": {"a": 5.91, "c": 29.645}, "sites": [["Ba", "2c", 0, 0, 0.1307], ["Ba", "2c", 0, 0, 0.377], ["Ba", "2d", "1/3", "2/3", 0.0614], ["Ba", "2d", "1/3", "2/3", 0.2078], ["Ba", "2d", "1/3", "2/3", 0.5469], ["Ba", "2d", "1/3", "2/3", 0.6992], ["Sr", "1a", 0, 0, 0], ["Ca", "1b", 0, 0, 0.5], ["Ca", "2c", 0, 0, 0.2539], ["Ru", "2d", "1/3", "2/3", 0.332], ["Ru", "2d", "1/3", "2/3", 0.422], ["Ru", "2d", "1/3", "2/3", 0.824], ["Ru", "2d", "1/3", "2/3", 0.9147], ["O", "6i", 0.178, 0.822, 0.2981], ["O", "6i", 0.178, 0.822, 0.4559], ["O", "6i", 0.1782, 0.8218, 0.79], ["O", "6i", 0.1771, 0.8229, 0.9473], ["O", "6i", 0.4845, 0.5155, 0.377], ["O", "6i", 0.4853, 0.5147, 0.8688]], "relaxed_in": "r²SCAN", "starting_structure": "a calculated one from the Materials Project"}, "values": {"sites": {"Ba1": {"Vzz_1e21_V_per_m2": 2.05, "asymmetry": 0.0, "isotope": "137Ba", "quadrupole_coupling_size_MHz": 11.7, "highest_NQR_line_MHz": 5.85}, "Ba2": {"Vzz_1e21_V_per_m2": 2.92, "asymmetry": 0.0, "isotope": "137Ba", "quadrupole_coupling_size_MHz": 16.7, "highest_NQR_line_MHz": 8.33}, "Ba3": {"Vzz_1e21_V_per_m2": 7.5, "asymmetry": 0.0, "isotope": "137Ba", "quadrupole_coupling_size_MHz": 42.8, "highest_NQR_line_MHz": 21.4}, "Ba4": {"Vzz_1e21_V_per_m2": 2.76, "asymmetry": 0.0, "isotope": "137Ba", "quadrupole_coupling_size_MHz": 15.7, "highest_NQR_line_MHz": 7.87}, "Ba5": {"Vzz_1e21_V_per_m2": 2.86, "asymmetry": 0.0, "isotope": "137Ba", "quadrupole_coupling_size_MHz": 16.3, "highest_NQR_line_MHz": 8.15}, "Ba6": {"Vzz_1e21_V_per_m2": 2.77, "asymmetry": 0.0, "isotope": "137Ba", "quadrupole_coupling_size_MHz": 15.8, "highest_NQR_line_MHz": 7.92}, "Sr": {"Vzz_1e21_V_per_m2": -6.61, "asymmetry": 0.0, "isotope": "87Sr", "quadrupole_coupling_size_MHz": 48.8, "highest_NQR_line_MHz": 8.13}, "Ca1": {"Vzz_1e21_V_per_m2": 0.112, "asymmetry": 0.0, "isotope": "43Ca", "quadrupole_coupling_size_MHz": 0.11, "highest_NQR_line_MHz": 0.024}, "Ca2": {"Vzz_1e21_V_per_m2": 0.117, "asymmetry": 0.0, "isotope": "43Ca", "quadrupole_coupling_size_MHz": 0.116, "highest_NQR_line_MHz": 0.025}, "Ru1": {"Vzz_1e21_V_per_m2": -0.31, "asymmetry": 0.0, "isotope": "101Ru", "quadrupole_coupling_size_MHz": 3.43, "highest_NQR_line_MHz": 1.03}, "Ru2": {"Vzz_1e21_V_per_m2": -0.29, "asymmetry": 0.0, "isotope": "101Ru", "quadrupole_coupling_size_MHz": 3.25, "highest_NQR_line_MHz": 0.974}, "Ru3": {"Vzz_1e21_V_per_m2": -0.3, "asymmetry": 0.0, "isotope": "101Ru", "quadrupole_coupling_size_MHz": 3.31, "highest_NQR_line_MHz": 0.992}, "Ru4": {"Vzz_1e21_V_per_m2": -0.068, "asymmetry": 0.0, "isotope": "101Ru", "quadrupole_coupling_size_MHz": 0.754, "highest_NQR_line_MHz": 0.226}, "O1": {"Vzz_1e21_V_per_m2": 5.26, "asymmetry": 0.11, "Vzz_axis": "towards a neighbouring Ru", "isotope": "17O", "quadrupole_coupling_size_MHz": 3.26, "highest_NQR_line_MHz": 0.975}, "O2": {"Vzz_1e21_V_per_m2": 5.26, "asymmetry": 0.11, "Vzz_axis": "towards a neighbouring Ru", "isotope": "17O", "quadrupole_coupling_size_MHz": 3.25, "highest_NQR_line_MHz": 0.974}, "O3": {"Vzz_1e21_V_per_m2": 5.34, "asymmetry": 0.1, "Vzz_axis": "towards a neighbouring Ru", "isotope": "17O", "quadrupole_coupling_size_MHz": 3.31, "highest_NQR_line_MHz": 0.991}, "O4": {"Vzz_1e21_V_per_m2": 5.41, "asymmetry": 0.19, "Vzz_axis": "towards a neighbouring Ru", "isotope": "17O", "quadrupole_coupling_size_MHz": 3.35, "highest_NQR_line_MHz": 0.997}, "O5": {"Vzz_1e21_V_per_m2": -5.71, "asymmetry": 0.03, "Vzz_axis": "at right angles to c", "isotope": "17O", "quadrupole_coupling_size_MHz": 3.54, "highest_NQR_line_MHz": 1.06}, "O6": {"Vzz_1e21_V_per_m2": -5.71, "asymmetry": 0.1, "Vzz_axis": "at right angles to c", "isotope": "17O", "quadrupole_coupling_size_MHz": 3.53, "highest_NQR_line_MHz": 1.06}}}, "ground_state": {"method": "r²SCAN", "program": "dft", "energy_above_hull_meV_per_atom": 0, "magnetic_order": "antiferromagnetic"}, "notes_on_the_results": {"notes": ["By Löwdin's projections, O4's p orbital along the axis of Vzz holds 1.52 electrons, and the two across it 1.68 each on average; O5's p orbital along the axis of Vzz holds 1.73 electrons, and the two across it 1.60 each on average; O6's p orbital along the axis of Vzz holds 1.74 electrons, and the two across it 1.61 each on average. These counts move charge from anions to cations, so they compare only between sites with like neighbours, and to about 0.03 electron. In our tests an imbalance of under 0.2 electron followed the gradient poorly.", "The remaining notes are on the crystal's structure and ground state.", "Without a U, the gap in r²SCAN of a compound with moments on an open d shell can be several times too narrow.", "The ground state leaves out spin–orbit coupling, which is strong on Ru, and can change or remove the moments, and with them the order and any gap."]}, "run_times": {"this_property": ["r²SCAN single point with electric field gradients (60 atoms, 96 k-points, spin-polarised): 6.3 min on 16 vCPUs (Intel Xeon).", "r²SCAN single point (60 atoms, 96 k-points, spin-polarised): 8.0 min on 16 vCPUs (Intel Xeon).", "Together these used 3.8 vCPU-hours."]}}